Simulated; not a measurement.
{"formula": "(HCl)(HI)", "space_group": "Cm", "property": "relaxed structure and formation energy", "method": {"name": "r²SCAN+rVV10", "program": "dft", "known_error": "On molecular and organic crystals with hydrogen in our tests, none with a Hubbard U, it put 14 formation energies 0.1 eV per atom below their measured enthalpies, and made volumes 5% too small, on average. Its competing phases and elements may have used any of our builds. Put on one zero, their energies agreed within 0.13 meV per atom in nine of ten, but about one magnetic run in fifty ended in another state."}, "notes": ["The values with spin–orbit coupling rest on a further run, with no atom moved. All the others leave it out.", "The hull is built from a list of measured and predicted phases of these elements, in the same method. Most of those were relaxed by a learned potential and then loosely by DFT, which in a few left the potential's cell as it was.", "The formation energy leaves out zero-point energy, which matters with so much hydrogen.", "The cohesive energy is relative to free atoms, and not to free molecules.", "A label such as H1 counts that element's sites, in the structure's order.", "Our list of phases has no other structure of this formula, so none was compared.", "In a crystal of molecules, the gap in r²SCAN+rVV10 was typically 35 to 45% narrower than by G₀W₀ in our tests.", "With spin–orbit coupling a gap in r²SCAN+rVV10 is usually too narrow, so it needn't be nearer the real one than the gap without."], "values": {"formation_energy_eV_per_atom": -0.298, "energy_above_hull_meV_per_atom": 19, "cohesive_energy_eV_per_atom": 2.16, "band_gap_eV": 4.16, "gap_is_direct": false, "least_direct_gap_eV": 4.6, "density_g_per_cm3": 2.86, "volume_Å3_per_atom": 23.87, "magnetic_order": "none", "formation_energy_with_spin_orbit_eV_per_atom": -0.292, "band_gap_with_spin_orbit_eV": 4.01, "least_direct_gap_with_spin_orbit_eV": 4.47, "dimensions_of_bonding": 0, "is_polar": true, "nearest_neighbours_Å": {"H–Cl": 1.31, "H–I": 1.63}, "neighbours": {"H1": "1 Cl at 1.31 Å, facing 1 I at 2.57 Å (Cl–H···I 179°)", "H2": "1 I at 1.63 Å, facing 1 Cl at 2.40 Å (I–H···Cl 180°)", "I": "1 H at 1.63 Å", "Cl": "1 H at 1.31 Å"}, "lowest_mixture_of_other_formulas": [{"formula": "HCl", "space_group": "Cmc2_1", "share_of_atoms": 0.5, "formation_energy_eV_per_atom": -0.632, "structure_is_from": "the Materials Project"}, {"formula": "H2", "space_group": "I4/mmm", "share_of_atoms": 0.25, "formation_energy_eV_per_atom": -0.004, "structure_is_from": "the Materials Project"}, {"formula": "I2", "share_of_atoms": 0.25}], "energy_above_that_mixture_meV_per_atom": 19}, "structure": {"cell": {"a": 5.521, "b": 6.43, "c": 5.378, "beta": 89.85}, "sites": [["H", "2a", 0, 0, 0], ["H", "2a", 0.1379, 0, 0.4746], ["I", "2a", 0.3502, 0, 0.6849], ["Cl", "2a", 0.8255, 0, 0.165]], "relaxed_in": "r²SCAN+rVV10", "before_relaxation": {"source": "a calculated one from the Alexandria database", "space_group": "Cm", "cell": {"a": 5.637, "b": 7.703, "c": 5.716, "beta": 91.39}, "sites": [["H", "2a", 0, 0, 0], ["H", "2a", 0.1177, 0, 0.4799], ["I", "2a", 0.3214, 0, 0.691], ["Cl", "2a", 0.8344, 0, 0.1582]]}}, "notes_on_the_results": {"notes": ["DFT reaches this structure both by itself and after a learned potential has taken the relaxation's first steps. No distortion of lower symmetry was looked for, except any that an order of spins or orbitals brings, so the crystal may be unstable against one.", "The strongest bonds, judged by their lengths, form separate HCl and HI groups, and the shortest contact between those is H–Cl at 2.40 Å. Between atoms other than H it is I–Cl at 3.69 Å.", "The formation energy is relative to H₂ molecules, solid I₂ and Cl₂ molecules.", "No moments survive from a start with parallel spins.", "The band gap is indirect, from Γ to the zone-boundary point k = (0, 1, 0). The least direct gap lies at Γ. Here k is in the reciprocal axes of the conventional cell."]}, "run_times": {"relaxation_and_ground_state": ["The learned potential PET-MAD, first guess at the structure, which DFT may not use (4 atoms): 9 s on 4 vCPUs (AMD EPYC).", "r²SCAN+rVV10 single point, 3 runs (4 atoms): from 7 s (60 k-points) to 13 s (96 k-points, spin-polarised) on 4 vCPUs (Intel Xeon), summing to 31 s.", "r²SCAN+rVV10 relaxation, 5 runs (4 atoms): from 9 s (96 k-points, 2 steps) to 25 s (96 k-points, 10 steps) on 4 vCPUs (Intel Xeon), summing to 65 s.", "r²SCAN+rVV10 relaxation (4 atoms, 392 k-points, 2 steps): 6 s on 16 vCPUs (Intel Xeon).", "r²SCAN+rVV10 single point with band energies, 2 runs (4 atoms, 96 k-points): 9 s (bands at 20 k-points) and 14 s (bands at 151 k-points) on 4 vCPUs (Intel Xeon).", "r²SCAN+rVV10+SOC single point with band energies (4 atoms, 60 k-points, bands at 11 k-points): 13 s on 4 vCPUs (Intel Xeon).", "r²SCAN+rVV10+SOC single point with band energies (4 atoms, 60 k-points, with a search for the band edges over many further k-points): 8 s on 16 vCPUs (Intel Xeon).", "Together these used 13 vCPU-minutes."]}}